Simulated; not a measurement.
{"formula": "Zn2MnPuO6", "space_group": "C2/c", "property": "Bader charges", "method": {"name": "r²SCAN+U (U = 1.7 eV on Mn and 1 eV on Pu), with Bader's analysis of the density", "program": "our DFT code", "known_error": "In our tests on over 100 crystals, our DFT code's and VASP's mean charges of an element differed by 0.01 e in the median, and by about 0.3 e at most, in perchlorates, where our DFT code's match a calculation with all the electrons."}, "notes": ["Sites are numbered by element in the order of the structure's list, and are given only where an element's atoms differ by 0.05 e or more.", "A Bader charge is not an oxidation state: in a salt it's usually smaller, and in an alloy it also counts how the atoms share the space.", "Our own script averages the atoms' charges, and gives any maximum of the density on a bond between two like atoms of a non-metal or metalloid to those atoms.", "The values leave out spin–orbit coupling.", "The remaining notes are on the crystal's structure and ground state.", "In our tests on oxides, the gap in r²SCAN with a U missed measured ones by 0.5 eV on average, and was about as often too wide as too narrow.", "r²SCAN+U can choose the wrong magnetic order, or give one to a crystal that really has none."], "caution": "The crystal's structure or ground state is in some doubt; see the notes after the results.", "structure": {"cell": {"a": 10.111, "b": 9.374, "c": 5.379, "beta": 102.96}, "sites": [["Zn", "8f", 0.1959, 0.0928, 0.3263], ["Mn", "4e", 0, 0.4118, 0.25], ["Pu", "4e", 0, 0.7751, 0.25], ["O", "8f", 0.1097, 0.2533, 0.1219], ["O", "8f", 0.1022, 0.4144, 0.5961], ["O", "8f", 0.1368, 0.0809, 0.6409]], "relaxed_in": "r²SCAN+U (U = 1.7 eV on Mn and 1 eV on Pu)", "starting_structure": "a calculated one from the Alexandria database"}, "values": {"mean_charges_e": {"Zn": 1.34, "Mn": 1.84, "Pu": 2.61, "O": -1.19}, "charges_of_unlike_sites_e": {"O1": -1.14, "O2": -1.21, "O3": -1.22}, "mean_basin_volumes_Å3": {"Zn": 10.7, "Mn": 8.2, "Pu": 15.0, "O": 13.3}}, "ground_state": {"method": "r²SCAN+U", "program": "our DFT code", "energy_above_hull_meV_per_atom": 176, "magnetic_order": "antiferromagnetic"}, "notes_on_the_results": {"notes": ["The remaining notes are on the crystal's structure and ground state.", "The ground state's moments on plutonium are the spins alone, without the orbital moments that spin–orbit coupling brings. The real moments on plutonium, and their order, may be quite different, or they may vanish."]}, "run_times": {"this_property": ["Our DFT code, r²SCAN+U single point with Bader charges (20 atoms, 144 k-points, spin-polarised): 2.2 min on 16 vCPUs (Intel Xeon)."]}}